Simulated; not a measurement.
{"formula": "Ba3Rh2HfO9", "space_group": "P-3m1", "property": "Bader charges", "method": {"name": "r²SCAN, with Bader's analysis of the density", "program": "our DFT code", "known_error": "In our tests on over 100 crystals, our DFT code's and VASP's mean charges of an element differed by 0.01 e in the median, and by about 0.3 e at most, in perchlorates, where our DFT code's match a calculation with all the electrons."}, "notes": ["Sites are numbered by element in the order of the structure's list, and are given only where an element's atoms differ by 0.05 e or more.", "A Bader charge is not an oxidation state: in a salt it's usually smaller, and in an alloy it also counts how the atoms share the space.", "Our own script averages the atoms' charges, and gives any maximum of the density on a bond between two like atoms of a non-metal or metalloid to those atoms.", "Electrons between the atoms, as in an electride, count as an atom's unless the density has a maximum there.", "The values leave out spin–orbit coupling.", "The remaining notes are on the crystal's structure and ground state.", "Without a U, r²SCAN can turn an insulating oxide or halide with moments into a metal.", "The magnetic orders were compared without spin–orbit coupling, which is strong on Rh, and can change which is lowest.", "r²SCAN can give a metal moments that are too large, or that the real one lacks, and can choose the wrong order."], "caution": "The crystal's structure or ground state is in some doubt; see the notes after the results.", "values": {"mean_charges_e": {"Ba": 1.59, "Rh": 1.63, "Hf": 2.63, "O": -1.18}, "charges_of_unlike_sites_e": {"O1": -1.1, "O2": -1.23}, "mean_basin_volumes_Å3": {"Ba": 20.9, "Rh": 10.6, "Hf": 9.7, "O": 11.9}}, "structure": {"cell": {"a": 5.732, "c": 7.038}, "sites": [["Ba", "1a", 0, 0, 0], ["Ba", "2d", "1/3", "2/3", 0.3226], ["Rh", "2d", "1/3", "2/3", 0.835], ["Hf", "1b", 0, 0, 0.5], ["O", "3e", 0.5, 0, 0], ["O", "6i", 0.17, 0.83, 0.6697]], "relaxed_in": "r²SCAN", "starting_structure": "a calculated one from the Alexandria database"}, "ground_state": {"method": "r²SCAN", "program": "our DFT code", "energy_above_hull_meV_per_atom": 39, "magnetic_order": "ferromagnetic"}, "notes_on_the_results": {"notes": ["The remaining notes are on the crystal's structure and ground state.", "The Rh ions lie on a symmetry axis and, by a rough count from the net moment, may have their d level partly filled. Uniform strains that split it led to no clearly lower state, but no run started from a Jahn–Teller distortion that alternates from ion to ion. So r²SCAN could have missed a gap that needs such a distortion, or an order of the orbitals or charges.", "The ground state's Fermi level lies about 0.3 eV below a gap of about 0.4 eV, with 2 holes between them for every 15 atoms."]}, "run_times": {"this_property": ["Our DFT code, r²SCAN single point with Bader charges (15 atoms, 576 k-points, spin-polarised): 37 s on 16 vCPUs (AMD EPYC)."]}}